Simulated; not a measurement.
{"step": "SiClCH3* → SiCH3* + Cl*", "face": "NbSi₂(10-12)", "about": "Part of a network of reactions for the thermal atomic layer deposition of NbSi2 on itself. The slab was cut from the crystal at rev-vdW-DF2's lattice (a = 4.810, c = 6.607 Å), and is 7.6 Å thick, with its lowest 52% of atoms held and Si outermost. In rev-vdW-DF2 it had the lowest surface energy, by only 1 to 3%, of 24 endings of 6 low-index faces that aren't polar, each in its smallest cell, at chemical potentials midway between those of the film's equilibria with its two neighbouring solids. In rev-vdW-DF2's tests of this slab with Cl, CO and an adatom, a finer k-mesh than the energies' moved an energy of adsorption by up to 0.006 eV (0.5%), a wider cell (where the site was the same) by 0.01 eV (1.0%), and more held layers by 0.03 eV (2.5%), where the percentages are of those energies' mean size.", "method": "Plane-wave PAW DFT in our DFT code. rev-vdW-DF2 made the structures and vibrations, from starts that learned potentials proposed, and r²SCAN+rVV10, optB88-vdW and RPBE are single points on those structures. optB88-vdW is close kin to rev-vdW-DF2, so their agreement shows little, and RPBE has no dispersion, so it binds large fragments too weakly. A star marks what is adsorbed. Each fragment is alone in its cell on a clean face, where a film that grows is crowded and rough. Energies are electronic, with no zero-point energy unless they say so. The slab is Nb27Si60, with its lowest 45 atoms held, in a cell of 1.53 nm² by 25 Å, with a dipole correction. Its k-mesh is 2×2 shifted for structures and 3×3 shifted for energies, which are extrapolated from a Gaussian smearing of 0.2 eV. Each energy had a search for lower electronic states. rev-vdW-DF2's also tested for a magnet, and the other methods have spin only where it found one. Wavenumbers are with the slab held still, so by the reduced mass the stretch of a bond to one of its atoms is too low, by up to about half where that atom is much the lighter. Reactants and products are each at their lowest found, and apart, from runs that aren't among those timed here. Atoms count as bonded within 1.22 times the sum of their covalent radii plus 0.1 Å, and hollows of different stacking aren't told apart.", "search": "The learned potential PET-MAD began 18 scans and 40 guesses with the bonds half made, and refined the lowest, which it also tried at 24 other places. Another learned potential climbed from 32 copies of the lowest tops. DFT tried 3 of the lowest paths, and a lower one may exist. Moves between sites and conformers are taken to be faster than the step. One calculator jumped between all these structures, which is the likely cause of any warning on its trajectory's energy.", "known_errors": ["Against 15 barriers of small molecules on Ru, Rh, Ir and NiAl, derived from measurements (three are those of functionals that match molecular beams, one of them RPBE), the mean absolute error was 0.41 eV (46% of the mean size) in rev-vdW-DF2, 0.50 (55%) in r²SCAN+rVV10, 0.35 (39%) in optB88-vdW and 0.16 (18%) in RPBE. On average rev-vdW-DF2 put the 7 from the gas 0.56 eV (77%) too low, the 5 splittings on the surface 0.29 eV (31%) too low and the 3 recombinations 0.28 eV (22%) too high. In rev-vdW-DF2, 29 differences between them of over 0.2 eV (0.87 on average) were 58% off, and 86% had the right sign. So rev-vdW-DF2 missed our pass mark (0.2 eV and 25%, with differences under 50% off and 85% right in sign). RPBE met it. Trends between faces are barely tested. No measured case had a halogen, a precursor or a large ligand, or was on Mo or a silicide.", "A random 162 steps were searched again on PET-MAD alone, about three times as hard and from another seed. In rev-vdW-DF2 its top was over 0.1 eV lower (about 14% of a typical barrier) in 24, and that much higher in 11. Only 10 of the lower ones were converged saddles that lead to the products, and those were at most 0.5 eV lower.", "As a test of the program alone, VASP made r²SCAN+rVV10 single points on the same structures for 1099 steps of smaller fragments without spin. Its barriers differed from our DFT code's by a mean 0.004 eV (0.6% of their mean size), and by at most 0.03."], "outcome": "On the lowest proposed path DFT couldn't converge this step's saddle, so the barrier is only an estimate, which may be too high or too low. The top is no stationary point: DFT relaxed it with its reacting coordinates held where PET-MAD's path was highest, and with springs on any other bond within the adsorbate that was about to part. ", "reaction_energy_eV": {"rev-vdW-DF2": -0.88, "r²SCAN+rVV10": -0.88, "optB88-vdW": -0.76, "RPBE": -0.68, "range": "0.20 eV, 25% of their mean size (0.12 eV without RPBE)", "signs": "agree"}, "in_rev-vdW-DF2": {"apart": {"SiClCH3*": "Si to 1 Nb and 2 Si", "SiCH3*": "Si to 2 Nb and 2 Si", "Cl*": "Cl to 1 Nb and 1 Si"}, "at_the_top": {"bonds_to_the_slab_Å": {"Si5–Si(s)": [2.37], "Si5–Nb(s)": [2.47, 3.12], "Cl6–Si(s)": [2.42], "Cl6–Nb(s)": [2.69]}, "own_bonds_Å": {"C1–H2": 1.1, "C1–H3": 1.1, "C1–H4": 1.1, "C1–Si5": 1.88, "Si5–Cl6": 2.57}, "bader_charge_e": -0.43, "bader_charges_e": {"C1": -0.71, "H2": 0.04, "H3": 0.04, "H4": 0.04, "Si5": 0.8, "Cl6": -0.65}, "work_function_eV": {"clean": 4.98, "with_it": 4.46}, "d_band_centre_of_the_bonded_atoms_when_clean_eV": 0.62, "largest_move_of_a_slab_atom_Å": 0.22, "wavenumbers_cm-1": "71i 82 86 115 135 160 195 201 278 686 745 753 1216 1389 1393 2945 3024 3045", "structure_Å": "C1 0.00 0.00 3.01; H2 0.27 1.06 3.09; H3 -0.99 -0.15 3.46; H4 0.74 -0.60 3.55; Si5 -0.06 -0.39 1.17; Cl6 -0.29 -2.90 1.69; Nb(s) -0.49 0.23 -1.18; Nb(s) 0.93 -2.69 -0.70; Si(s) 2.03 -0.28 0.07; Si(s) -1.45 -3.95 -0.16"}}, "run_times": ["a search for a fragment's poses with the learned potential PET-MAD (93 atoms): 882 s on 16 vCPUs (Intel Xeon).", "a search for a step's saddles with the learned potential PET-MAD (93 atoms): 792 s on 16 vCPUs (AMD EPYC).", "rev-vdW-DF2 search for a saddle and its ends in our DFT code, with the learned potential PET-MAD choosing the steps, 2 runs (93 atoms): 213 to 1,977 s each on 16 vCPUs (AMD EPYC, Intel Xeon).", "rev-vdW-DF2 relaxation of a slab in our DFT code (87 atoms): 33 s on 16 vCPUs (AMD EPYC).", "rev-vdW-DF2 single point on a slab in our DFT code, with a search for lower electronic states, 3 runs (87 to 93 atoms): 16 to 202 s each on 16 vCPUs (AMD EPYC).", "r²SCAN+rVV10 single point on a slab in our DFT code, with a search for lower electronic states, 2 runs (87 to 93 atoms): 89 to 653 s each on 16 vCPUs (AMD EPYC, Intel Xeon).", "optB88-vdW single point on a slab in our DFT code, with a search for lower electronic states, 2 runs (87 to 93 atoms): 48 to 162 s each on 16 vCPUs (AMD EPYC, Intel Xeon).", "RPBE single point on a slab in our DFT code, with a search for lower electronic states, 2 runs (87 to 93 atoms): 24 to 126 s each on 16 vCPUs (AMD EPYC, Intel Xeon).", "searches for saddles and their ends with a learned potential, and not DFT (93 atoms): 9 s on one shared H100.", "rev-vdW-DF2 force constants of an adsorbate by finite differences in our DFT code (93 atoms): 546 s on 16 vCPUs (AMD EPYC)."]}